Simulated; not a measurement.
{"formula": "Nb2Te3", "space_group": "C2/m", "property": "core-level shift in X-ray photoemission", "of": {"line": "Nb 3d", "reference": "niobium, in space group 229"}, "method": {"name": "r²SCAN without spin–orbit coupling, with a core electron lifted to the Fermi level on one atom in a supercell of 30 atoms, and the valence electrons relaxed (ΔSCF). Our own script subtracts the reference crystal's result", "program": "VASP 6.6.1", "known_error": "In our tests on 43 lines of metals it missed the measured shifts by 0.3 eV on average, and Pd's and Pt's in intermetallics were about 0.6 too high."}, "notes": ["The sites of Nb are numbered as the structure lists them, and a value without a site is the mean over its atoms.", "A positive shift is a higher binding energy than the reference's. The initial-state part is from the level's depth in the ground state, and the screening part is positive where the hole is screened less well than in the reference. Satellites, vibrations and surfaces are left out.", "The level's depth is from the crystal's own cell, and the screening part from two runs of the supercell with the same settings, with the hole and without. There the hole's atom is a species of its own, and the others may have softer PAW files.", "The reference was calculated at its measured structure."], "values": {"binding_energy_from_the_fermi_level_eV": 203.33, "binding_energy_shift_eV": 1.03, "initial_state_part_eV": 1.19, "screening_part_eV": -0.16, "binding_energy_from_the_fermi_level_by_site_eV": {"Nb1": 203.28, "Nb2": 203.38}, "binding_energy_shift_by_site_eV": {"Nb1": 0.98, "Nb2": 1.08}, "initial_state_part_by_site_eV": {"Nb1": 1.11, "Nb2": 1.27}, "screening_part_by_site_eV": {"Nb1": -0.13, "Nb2": -0.19}, "counted_from": "the Fermi level", "reference_counted_from": "the Fermi level"}, "structure": {"cell": {"a": 15.147, "b": 3.696, "c": 10.548, "beta": 122.98}, "sites": [["Nb", "4i", 0.1683, 0, 0.3835], ["Nb", "4i", 0.2565, 0, 0.1268], ["Te", "4i", 0.0899, 0, 0.8246], ["Te", "4i", 0.3728, 0, 0.458], ["Te", "4i", 0.376, 0, 0.8478]], "relaxed_in": "r²SCAN+rVV10", "starting_structure": "a calculated one from the Materials Project"}, "ground_state": {"method": "r²SCAN+rVV10", "program": "our DFT code", "energy_above_hull_meV_per_atom": 19, "magnetic_order": "none"}, "run_times": {"this_property": ["VASP, r²SCAN ground state with its core levels, 2 runs: 19 s (1 atom, 23×23×23 k-mesh) and 4.2 min (10 atoms, 400 k-points) on 16 vCPUs (AMD EPYC).", "VASP, r²SCAN ΔSCF core-level binding energy from a ground state and a core-hole run, 3 runs: from 7.2 min (27 atoms, 4×4×4 k-mesh) to 29 min (30 atoms, 36 k-points) on 16 vCPUs (AMD EPYC), summing to 51 min.", "Together these used 15 vCPU-hours.", "Its runs, timed or not, include those on its reference."]}}